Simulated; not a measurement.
{"formula": "RbAuH4", "space_group": "C2/c", "property": "band gap", "method": {"name": "HSE06, without phonons or spin–orbit coupling, but for the values that name the coupling", "program": "dft", "known_error": "In our tests on crystals other than halides to which it gave 4 to 6 eV, HSE06 missed 14 measured band gaps by 0.4 eV on average, nearly always too narrow, and 28 edges of absorption by as much, either way."}, "notes": ["HSE06's band edges were sought on its k-mesh, at points where the ground state's bands lie at or near their edges, and where its own levels pointed to a narrower gap. So a place that symmetry doesn't fix is usually taken from those bands, and is only rough.", "The change that spin–orbit coupling makes to the gap is from HSE06 made self-consistent with it.", "Coordinates of k are in the reciprocal axes of the conventional cell."], "values": {"band_gap_eV": 4.56, "gap_type": "indirect", "valence_top_at": "Γ", "conduction_bottom_at": "near k = (0.51, 0.35, −0.11)", "least_direct_gap_eV": 4.97, "least_direct_gap_at": "near k = (0.29, 0.31, −0.14)", "band_gap_with_spin_orbit_eV": 4.52, "least_direct_gap_with_spin_orbit_eV": 4.87}, "structure": {"cell": {"a": 10.092, "b": 5.33, "c": 8.109, "beta": 108.58}, "sites": [["Rb", "4e", 0, 0.2167, 0.25], ["Au", "4c", 0.25, 0.25, 0], ["H", "8f", 0.0819, 0.2962, 0.929], ["H", "8f", 0.2247, -0.0006, 0.1016]], "relaxed_in": "r²SCAN", "starting_structure": "a calculated one, made by putting other elements into a structure from the Materials Project or the Crystallography Open Database and relaxing it with the learned potential PET-OMat"}, "ground_state": {"method": "r²SCAN", "program": "dft", "energy_above_hull_meV_per_atom": 35, "band_gap_eV": 3.94, "band_gap_with_spin_orbit_eV": 3.9, "magnetic_order": "none"}, "run_times": {"this_property": ["HSE06 single point with band energies, 2 runs (12 atoms): 9 s (24 k-points, bands at 2 k-points) and 11 s (30 k-points, bands at 6 k-points) on 16 vCPUs (Intel Xeon).", "HSE06+SOC single point with band energies (12 atoms, 24 k-points, bands at 2 k-points): 54 s on 16 vCPUs (Intel Xeon).", "Together these used 20 vCPU-minutes."]}}